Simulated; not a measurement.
{"formula": "LiCdPO4", "space_group": "Pna2_1", "property": "lattice thermal conductivity", "of": {"temperature_K": 300}, "method": {"name": "the phonons' Boltzmann equation with three-phonon, four-phonon and isotope scattering, and wave-like tunnelling between branches, on forces from r²SCAN", "program": "The DFT code, phono3py 4.13 and FourPhonon 1.3, with our own scripts for the force constants", "known_error": "In our tests near 300 K, some in PBEsol, crystals that were too anharmonic for this method or had imaginary modes came out at 0.3 to 4 times the measured value."}, "notes": ["An element's sites are numbered in the order in which the structure lists them.", "Wavevectors q are in the reciprocal axes of the conventional cell.", "The remaining notes are on the crystal's structure and ground state.", "The gap in r²SCAN is typically 20 to 30% too narrow, by our tests."], "caution": "Some of these results are doubtful; see the notes after them.", "values": {"conductivity_W_per_m_K": null}, "structure": {"cell": {"a": 10.711, "b": 4.8, "c": 6.305}, "sites": [["Li", "4a", 0.0066, 0.0278, 0], ["Cd", "4a", 0.2166, 0.5489, 0.2638], ["P", "4a", 0.0874, 0.6082, 0.7682], ["O", "4a", 0.0462, 0.2706, 0.2658], ["O", "4a", 0.0917, 0.291, 0.7742], ["O", "4a", 0.1541, 0.7445, 0.9621], ["O", "4a", 0.1542, 0.7349, 0.5707]], "relaxed_in": "r²SCAN", "starting_structure": "a measured one from the Crystallography Open Database"}, "ground_state": {"method": "r²SCAN", "program": "dft", "energy_above_hull_meV_per_atom": 0, "magnetic_order": "none"}, "notes_on_the_results": {"notes": ["The conductivity isn't settled, since at 300 K the calculated widths of its phonons are on average 11.5% of their frequencies, and we trust this perturbation theory only up to 8%. The fitted force constants give no imaginary phonon.", "The solution itself came to 1.31 W/(m K), as a mean over directions. That and the figures below may be far off, and count as no values. In our tests, crystals that were too anharmonic mostly came out at 0.4 to 0.9 times their measured conductivities, but CuI at 4 times. The force constants were fitted to the forces in 70 randomly displaced supercells, with Born charges found by perturbation theory with r²SCAN.", "By direction, the solution came to 1.02 W/(m K) along a, 1.19 along b and 1.71 along c.", "The heat capacity is 2.50 MJ/(m³ K). In displacements as large as classical thermal motion's, the cubic forces are 15% of the harmonic ones. The strongest bonds set that figure, which says little of a loosely held atom. Over all the modes, most of which carry little heat, the phonons' widths are on average 11.5% of their frequencies. Four-phonon collisions make 21% of the scattering of those that carry the heat.", "Half of the heat is carried by phonons below 45 cm⁻¹, and nine tenths below 303, in a spectrum that reaches 1154 and whose widest gap runs from 634 to 930. Half is carried by free paths of over 10 nm, in modes that hold 0.54% of the heat capacity. Half is carried by phonons that are faster than 2.4 km/s, and half by those that live longer than 3.9 ps. These medians follow whichever modes still carry the heat, so more scattering can raise them.", "By frequency, in steps of 100 cm⁻¹ from zero, the shares of the heat are 83, 5, 2, 1, 1, 1, 1, 0, 0 and 2%, with 5% above 1000. By branch, counted from the lowest at each wavevector, the first 6 carry 27, 28, 17, 4, 3 and 1%, and the other 78 together 19%.", "These are the 8 modes with the largest shares of the heat on this mesh of 189 wavevectors, each with its number of equivalent wavevectors, its frequency, speed and lifetime, and their joint share: branch 3 at q = (0, 0, 1/7), ×2, 45 cm⁻¹, 5.6 km/s, 11 ps, 8.3%; branch 2 at q = (0, 0, 1/7), ×2, 21 cm⁻¹, 2.8 km/s, 33 ps, 6.5%; branch 2 at q = (0, 1/9, 1/7), ×4, 34 cm⁻¹, 3.0 km/s, 11 ps, 4.4%; branch 1 at q = (1/3, 0, 0), ×2, 28 cm⁻¹, 2.6 km/s, 15 ps, 3.9%; branch 1 at q = (0, 0, 1/7), ×2, 19 cm⁻¹, 2.6 km/s, 19 ps, 3.1%; branch 1 at q = (1/3, 0, 1/7), ×4, 34 cm⁻¹, 2.4 km/s, 9.6 ps, 3.0%; branch 1 at q = (1/3, 1/9, 0), ×4, 33 cm⁻¹, 2.4 km/s, 9.6 ps, 3.0%; branch 3 at q = (0, 1/9, 1/7), ×4, 55 cm⁻¹, 4.7 km/s, 3.0 ps, 2.9%. The modes nearest Γ also stand for the longer waves that the mesh misses, so their shares, and those of the lowest frequencies, depend on the mesh. The four-phonon rates are sampled at random, so the lifetime and share of a mode that is scattered mostly that way can be far off.", "It would be 19% higher without four-phonon scattering, 1% higher with one isotope of each element, and the same by relaxation times, which treat every collision as resisting the flow. Tunnelling between modes gives 34% of it, or 0.44 W/(m K), which is left out of the shares of the heat above. Our own correction for the longest sound waves, which phono3py's mesh samples poorly, gives 12% of the conductivity. In grains of 100 nm, whose walls scatter every phonon, it is 1.15 W/(m K), or 88% as much. That includes 0.44 W/(m K) of tunnelling, which was calculated again with the walls' scattering added to the modes' widths. Of the heat in those grains, tunnelling aside, half is carried below 50 cm⁻¹ and nine tenths below 497, and the lowest three branches carry 67%. With tunnelling, the conductivity within such a grain is 0.93 W/(m K) along a, 1.10 along b and 1.43 along c. Tunnelling isn't calculated again for the mean values without four-phonon scattering and with one isotope of each element, but is held at 0.44 W/(m K).", "By the fitted force constants, the lowest optical mode at Γ is 66 cm⁻¹, with 54% of its kinetic energy on Cd, 26% on O (11% on O3 and 10% on O2) and 10% on Li; and the lowest mode of the waves that double the cell, at q = (1/2, 0, 0), is 41 cm⁻¹, moving the atoms mostly along c, with 53% of its kinetic energy on Cd, 30% on O and 15% on P. A mode can be low because its atoms are heavy, so these shares needn't show which atom is held most loosely.", "At 300 K its phonons are strongly damped. Heat then also shifts their frequencies, which is left out, and can change the value by a third or more.", "A separate calculation of its harmonic spectrum, by frozen waves, found no imaginary mode at its own wavevectors."]}, "run_times": {"this_property": ["Drawing of randomly displaced supercells: 3 s on 4 vCPUs (AMD EPYC).", "r²SCAN single point, 70 runs: from 6 s (84 atoms, 4 k-points) to 74 s (140 atoms, 6 k-points) on 16 vCPUs, summing to 24 min.", "r²SCAN single point, 4 runs (84 atoms, 3 k-points): 34 to 46 s each on 4 vCPUs (Intel Xeon), summing to 2.9 min.", "r²SCAN DFPT permittivity and Born charges with their ground state (28 atoms, 36 k-points, further k-points of its own for the field's response): 15 s on 16 vCPUs (AMD EPYC).", "phono3py and FourPhonon, phonon Boltzmann transport with three-phonon scattering and randomly sampled four-phonon processes, after a fit of force constants to given forces (28 atoms, 189 three-phonon q-points): 9.4 min on 16 vCPUs (AMD EPYC).", "Together these used 9.2 vCPU-hours."]}}